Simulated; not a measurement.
{"formula": "AgAuP3", "space_group": "C2/m", "property": "lattice thermal conductivity", "of": {"temperature_K": 300}, "method": {"name": "the phonons' Boltzmann equation with three-phonon, four-phonon and isotope scattering, and wave-like tunnelling between branches, on forces from r²SCAN", "program": "The DFT code, phono3py 4.13 and FourPhonon 1.3, with our own scripts for the force constants", "known_error": "In our test of r²SCAN near 300 K on 44 crystals that are bonded in three dimensions, it lay typically 13% above single crystals' measured values and 50% above polycrystals', and one in ten was off by a factor of 2."}, "notes": ["Ag and Au are ordered here on sites with like surroundings, over which a real sample may mix them at random. The conductivity is the ordered model's. Scattering by disorder is left out, so the disordered alloy's may be several times lower, above all where it mixes unlike masses.", "The conductivity is a mean over directions, for the perfect lattice as it is at 0 K, whether or not that survives to this temperature.", "The force constants were fitted to the forces in 142 randomly displaced supercells, with Born charges found by perturbation theory with r²SCAN.", "The strongest bonds set the cubic forces' share, which says little of a loosely held atom.", "The carriers' medians are weighted by the heat that each mode carries, and that of the free path needn't be the product of the other two. These medians follow whichever modes still carry the heat, so more scattering can raise them.", "The carriers' speed along a direction is only its part that way, and the figures that name no direction are of the mean.", "Branches are counted from the lowest at each wavevector.", "The phonons' mesh has 858 wavevectors, and a listed mode's share of the heat is that of all its equivalent wavevectors together. The modes nearest Γ also stand for the longer waves that the mesh misses, so their shares, and those of the lowest frequencies, depend on the mesh. The four-phonon rates are sampled at random, so the lifetime and share of a mode that is scattered mostly that way can be far off.", "Tunnelling between branches is in the conductivity, and is left out of the shares of the heat and of the medians.", "Wavevectors q are in the reciprocal axes of the conventional cell. After ≡ comes the shortest equivalent one.", "The values leave out spin–orbit coupling."], "caution": "The crystal's structure or ground state is in some doubt; see the notes after the results.", "structure": {"cell": {"a": 5.829, "b": 14.81, "c": 4.727, "beta": 106.85}, "sites": [["Ag", "4e", 0.25, 0.25, 0], ["Au", "4h", 0, 0.1096, 0.5], ["P", "4i", 0.3171, 0, 0.0335], ["P", "8j", 0.1671, 0.3802, 0.681]], "relaxed_in": "r²SCAN", "starting_structure": "a calculated one, made by putting other elements into a structure from the Materials Project or the Crystallography Open Database and relaxing it with the learned potential PET-OMat"}, "values": {"conductivity_W_per_m_K": 2.7, "conductivity_by_axis_W_per_m_K": {"a": 3.7, "b": 1.8, "c": 3.1}, "principal_conductivities_W_per_m_K": [1.8, 2.5, 3.9], "isotopically_pure_conductivity_W_per_m_K": 2.7, "conductivity_in_100_nm_grains_W_per_m_K": 2.2, "conductivity_by_axis_within_one_100_nm_grain_W_per_m_K": {"a": 2.9, "b": 1.5, "c": 2.5}, "frequency_below_which_heat_is_carried_in_100_nm_grains_cm-1": {"50%": 84, "90%": 207}, "percent_of_heat_by_the_lowest_three_branches_in_100_nm_grains": 26, "lattice_thermal_diffusivity_mm2_per_s": 1.4, "isochoric_heat_capacity_MJ_per_m3_K": 1.87, "heat_carriers": {"median_free_path_nm": 9.8, "median_speed_km_per_s": 1.8, "median_lifetime_ps": 6.3, "percent_of_heat_capacity_that_carries_half_the_heat": 4.1}, "heat_carriers_along_the_best_direction": {"median_speed_km_per_s": 1.6, "median_lifetime_ps": 8.0, "percent_of_heat_capacity_that_carries_half_the_heat": 1.6}, "heat_carriers_along_the_worst_direction": {"median_speed_km_per_s": 1.4, "median_lifetime_ps": 5.2, "percent_of_heat_capacity_that_carries_half_the_heat": 1.6}, "frequency_below_which_heat_is_carried_cm-1": {"50%": 76, "90%": 196}, "percent_of_heat_by_frequency_cm-1": {"0 to 25": 17, "25 to 50": 19, "50 to 75": 12, "75 to 100": 18, "100 to 125": 6, "125 to 150": 6, "150 to 175": 7, "175 to 200": 5, "200 to 225": 3, "225 to 250": 2, "over 250": 4}, "percent_of_heat_by_branch": {"1": 15, "2": 16, "3": 6, "4": 1, "5": 1, "6": 0, "7 to 30": 63}, "modes_that_carry_the_most_heat": [{"branch": 1, "at": "q = (0, 0, 1/13)", "equivalent_wavevectors": 2, "frequency_cm-1": 12, "speed_km_per_s": 2.4, "lifetime_ps": 130, "percent_of_heat": 2.3}, {"branch": 3, "at": "q = (1/11, 0, 0)", "equivalent_wavevectors": 2, "frequency_cm-1": 27, "speed_km_per_s": 5.0, "lifetime_ps": 26, "percent_of_heat": 1.8}, {"branch": 1, "at": "q = (0, 1/3, 1/13)", "equivalent_wavevectors": 4, "frequency_cm-1": 14, "speed_km_per_s": 2.2, "lifetime_ps": 53, "percent_of_heat": 1.6}, {"branch": 2, "at": "q = (1/11, 1/3, 0)", "equivalent_wavevectors": 4, "frequency_cm-1": 25, "speed_km_per_s": 3.4, "lifetime_ps": 21, "percent_of_heat": 1.6}, {"branch": 2, "at": "q = (1/11, 0, 0)", "equivalent_wavevectors": 2, "frequency_cm-1": 12, "speed_km_per_s": 2.3, "lifetime_ps": 110, "percent_of_heat": 1.6}, {"branch": 2, "at": "q = (0, 1/3, 1/13)", "equivalent_wavevectors": 4, "frequency_cm-1": 18, "speed_km_per_s": 2.0, "lifetime_ps": 50, "percent_of_heat": 1.3}, {"branch": 1, "at": "q = (1/11, 0, 0)", "equivalent_wavevectors": 2, "frequency_cm-1": 8, "speed_km_per_s": 1.8, "lifetime_ps": 130, "percent_of_heat": 1.2}, {"branch": 2, "at": "q = (1/11, 1/3, 1/13)", "equivalent_wavevectors": 4, "frequency_cm-1": 24, "speed_km_per_s": 3.0, "lifetime_ps": 20, "percent_of_heat": 1.0}], "heat_capacity_weighted_anharmonic_linewidth_percent_of_frequency": 3.7, "that_linewidth_without_four_phonon_scattering_percent": 0.9, "cubic_forces_at_classical_thermal_displacements_percent_of_harmonic": 17, "four_phonon_percent_of_heat_carrying_phonons_scattering": 27, "tunnelling_percent_of_conductivity": 4}, "ground_state": {"method": "r²SCAN", "program": "dft", "energy_above_hull_meV_per_atom": 7, "magnetic_order": "none"}, "notes_on_the_results": {"notes": ["The direction of the lowest principal value lies along b.", "The conductivity would be 84% higher without four-phonon scattering, and 1% lower in the relaxation-time approximation. The rise without four-phonon scattering is more than those collisions' share suggests, partly since it rests on modes with little other scattering, which are sampled coarsely.", "Our own correction for the longest sound waves, which phono3py's mesh samples poorly, gives 7% of the conductivity.", "The grains' walls are taken to scatter every phonon. The conductivity in grains includes 0.11 W/(m K) of tunnelling, which was calculated again with the walls' scattering added to the modes' widths. The values by axis within one grain include tunnelling.", "Tunnelling isn't calculated again for the mean values without four-phonon scattering and with one isotope of each element, but is held at 0.11 W/(m K).", "By the fitted force constants, the lowest optical mode at Γ is 41 cm⁻¹, moving the atoms mostly along a, with 73% of its kinetic energy on Ag and 19% on Au; and the lowest mode of the waves that double the cell, at the zone-boundary point q = (1, 0, 0) ≡ (0, 1, 0), is 15 cm⁻¹, with 57% of its kinetic energy on Ag and 35% on Au. Under 40 cm⁻¹ the fit can be off by tens of cm⁻¹, and can hide a weak instability. A mode can be low because its atoms are heavy, so these shares needn't show which atom is held most loosely.", "A separate calculation of its harmonic spectrum, by frozen waves, found no imaginary mode at its own wavevectors.", "The remaining notes are on the crystal's structure and ground state.", "The crystal lies 7 meV per atom above another structure of this formula, one from our own calculations in space group C2/m too but with its atoms arranged differently.", "In r²SCAN, a gap as narrow as this crystal's is often half the real one, or less."]}, "run_times": {"this_property": ["Drawing of randomly displaced supercells: 1 s on 4 vCPUs (AMD EPYC).", "r²SCAN single point, 146 runs: from 10 s (40 atoms, 18 k-points) to 39 s (50 atoms, 36 k-points) on 16 vCPUs (AMD EPYC), summing to 49 min.", "r²SCAN DFPT permittivity and Born charges with their ground state (10 atoms, 135 k-points, 189-point k-mesh for the density and further k-points of its own for the field's response): 1.9 min on 16 vCPUs (AMD EPYC).", "phono3py and FourPhonon, phonon Boltzmann transport with three-phonon scattering and randomly sampled four-phonon processes, after a fit of force constants to given forces (10 atoms, 858 three-phonon q-points): 5.6 min on 16 vCPUs (AMD EPYC).", "Together these used 15 vCPU-hours."]}}